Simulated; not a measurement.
{"formula": "YCuTe2", "space_group": "P3m1", "property": "point defect", "of": {"defect": "Sb on Te's site", "site": ["Te", "1c", "2/3", "1/3", 0.2771]}, "method": {"name": "HSE06 supercell at one k-point, with the atoms held where r²SCAN+rVV10 left them after a search in PBEsol, and corrected for its size", "program": "VASP 6.6.1, with our DFT code for the band gap and the permittivities, our DFT code for the step to the valence-band top, and pydefect 0.10.1 for the correction", "known_error": "Only two deep acceptors' levels were checked, which were 0.06 and 0.13 eV deeper than measured. Any check of this hybrid's levels against measurement, here or in the notes, used r²SCAN's step from the supercell's highest filled level to the valence-band top. None was repeated with the hybrid's own step, which is used here. That step is calculated in our DFT code, and is taken to be the same in VASP."}, "notes": ["Only the nearest neighbours are listed, so longer bonds may be left out.", "The remaining notes are on the crystal's structure and ground state.", "r²SCAN+rVV10 puts Cu's and Ag's filled d levels too high, so such a compound's gap is typically 0.6 to 1.1 eV too narrow, and can close.", "With spin–orbit coupling a gap in r²SCAN+rVV10 is usually too narrow, so it needn't be nearer the real one than the gap without."], "caution": "Some of these results are doubtful; see the notes after them.", "structure": {"cell": {"a": 4.323, "c": 6.856}, "sites": [["Y", "1a", 0, 0, 0], ["Cu", "1b", "1/3", "2/3", 0.3732], ["Te", "1b", "1/3", "2/3", 0.7523], ["Te", "1c", "2/3", "1/3", 0.2771]], "relaxed_in": "r²SCAN+rVV10", "starting_structure": "a calculated one from the Open Quantum Materials Database"}, "values": {"host_band_gap_eV": 1.13, "stable_charges": [0, -1], "transition_levels": [{"charges": "0/-1", "above_valence_band_eV": null, "below_conduction_band_eV": null}]}, "ground_state": {"method": "r²SCAN+rVV10", "program": "our DFT code", "energy_above_hull_meV_per_atom": 29, "magnetic_order": "none"}, "notes_on_the_results": {"notes": ["Charges from +1 to −1 were calculated, in a supercell of 48 atoms whose images lie 11.0 Å apart. There, at one mean-value k-point, away from Γ, VASP relaxed nine defect structures with PBEsol, and then, with r²SCAN+rVV10, the best at each charge that the defect held. A relaxation stops, often at its first step in the second functional, once it is predicted to gain under 4 meV more in the first or 8 meV in the second, and that gain is counted. One that runs out of steps may have up to 50 meV left. The size correction (after Kumagai and Oba) uses a static permittivity of 13.5 to 18.2 by axis. Of two sites it is on the one that is lowest at a charge of −1, by 0.85 eV in PBEsol. Its other charges were started only there, and on another site its levels may differ.", "VASP then ran HSE06 on two of the defect's structures and on the perfect cell, with the atoms held. Those are the states that were stable in r²SCAN or might become so, and the hybrid hasn't tested any other charge. The valence-band top is the perfect cell's highest level, moved by HSE06's own step from its k-point to the true top, and the gap of 1.1 eV is HSE06's by our DFT code. These values leave out spin–orbit coupling, which narrows the ground state's gap by 0.23 eV. The step from the perfect cell's highest filled level to the valence-band top is 0.31 eV, by two HSE06 runs in our DFT code on r²SCAN+rVV10's structures: the perfect supercell at its one k-point, and the crystal's own cell on a k-mesh. Having only one k-point shifts that level, usually downwards through the exact exchange, and counting the step from it cancels that error.", "A carrier is widely spread in the hybrid. In so small a cell its exchange with itself and the size correction then make its level too deep, so that isn't settled. In our tests such acceptors came out 0.15 to 0.35 eV deeper than measured.", "As the Fermi level rises through the gap, the defect's charge goes from 0 to −1. (0/−1) isn't settled, and came out 0.07 eV above the valence-band top and 1.06 eV below the conduction-band bottom. No positive state was found to be stable in the gap.", "Counting from the valence-band top, the study from r²SCAN+rVV10's energies, in the same gap, has (0/−1) shallow, about 0.021 eV from the valence-band top by a hydrogen-like model.", "At a charge of −1, it has 3 Cu at 2.53 Å and 3 Y at 3.04 Å, where Te had 3 Cu at 2.58 Å and 3 Y at 3.14 Å. At a charge of 0, with one unpaired electron, it has 3 Cu at 2.53 Å and 3 Y at 3.08 Å, where Te had 3 Cu at 2.58 Å and 3 Y at 3.14 Å.", "At a charge of 0 a carrier has a wide orbital, which in so small a cell gains up to 0.10 eV too much by exchange with itself, so it may be bound that much less.", "The remaining notes are on the crystal's structure and ground state.", "Another structure of this formula, one from the Materials Project in space group P2/m, lies 7 meV per atom below the crystal."]}, "run_times": {"this_property": ["Our DFT code, r²SCAN single point, 2 runs (4 atoms): 6 s (108 k-points) and 9 s (450 k-points) on 4 vCPUs (AMD EPYC).", "Our DFT code, r²SCAN single point with band energies, 3 runs (4 atoms, 243 k-points): from 10 s (bands at 12 k-points) to 15 s (bands at 142 k-points) on 4 vCPUs (AMD EPYC), summing to 36 s.", "Our DFT code, HSE06 single point with band energies (4 atoms, 196 k-points, bands at 3 k-points): 43 s on 16 vCPUs (AMD EPYC).", "Our DFT code, HSE06 single point (4 atoms, 196 k-points): 27 s on 16 vCPUs (AMD EPYC).", "Our DFT code, r²SCAN single point with band energies (4 atoms, 240 k-points, bands at 4 k-points): 5 s on 4 vCPUs (AMD EPYC).", "Our DFT code, r²SCAN DFPT Γ-point phonons, permittivity and Born charges with their ground state (4 atoms, 196 k-points, 700-point k-mesh for the density and further k-points of its own for the field's response): 81 s on 4 vCPUs (AMD EPYC).", "pydefect, finite-size charge corrections, 9 runs: 2 to 4 s each on 4 vCPUs, summing to 20 s.", "Our DFT code, HSE06 single point of the perfect supercell for the step to the valence-band top (48 atoms, 1 k-point): 27 s on 16 vCPUs (Intel Xeon).", "Our DFT code, HSE06 single point with band edges for the step to the valence-band top (4 atoms, 196 k-points): 15 s on 16 vCPUs (Intel Xeon).", "Its runs, timed or not, include those on the perfect crystal, and the semilocal search for the defect's structures."]}}